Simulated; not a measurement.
{"formula": "AlCrW2O8", "space_group": "P2/c", "property": "magnetic ground state among collinear orders", "method": {"name": "r²SCAN+U (U = 1 eV on Cr and 3 eV on W)", "program": "dft", "known_error": "On oxides and halides with a U in our tests, it told rightly whether a magnet has a net moment or is an antiferromagnet in 158 of 184, missed measured ordered moments by 0.3 μB on average, and gave an order to 10 of 11 that really have none. Its competing phases and elements may have used one too. Put on one zero, their energies agreed within 0.13 meV per atom in nine of ten, but about one magnetic run in fifty ended in another state."}, "notes": ["The moments are spins alone, and a site's is that within a sphere whose radius is about 0.4 of its atom's shortest bond. That holds only a third to three quarters of a 4d or 5d ion's spin.", "The values with spin–orbit coupling rest on a further run, with no atom moved and the spins started along c. All the others leave it out.", "The gap in r²SCAN+U may be too narrow, but a U on Mo or W can also open a gap in a crystal that is really a metal.", "The magnetic orders were compared without spin–orbit coupling, which is strong on W, and can change which is lowest."], "caution": "Some of these results are doubtful; see the notes after them.", "values": {"magnetic_order": "antiferromagnetic", "kind_of_order_is_decided_in_this_method": true, "net_moment_μB_per_formula_unit": 0.0, "site_moments_μB": {"Cr": [2.44, -2.44, 2.41, -2.41], "W": [0.4, -0.4]}, "with_spin_orbit": {"sizes_of_spin_moments_μB": {"Cr": 2.42, "W": 0.39}}, "without_it_on_the_same_k_points": {"sizes_of_spin_moments_μB": {"Cr": 2.42, "W": 0.4}}, "list_of_orders": [{"order": "the ground state's order (spins opposed in all of the W–W pairs at 3.09 Å, none at 3.12 Å, 1/4 of the Cr–W pairs at 3.43 Å, 1/4 at 3.52 Å, 3/4 at 3.56 Å and 3/4 at 3.65 Å)", "energy_meV_per_magnetic_atom": -11.0}, {"order": "spins opposed in all of the W–W pairs at 3.09 Å, none at 3.12 Å, half of the Cr–W pairs at 3.43 Å, half at 3.52 Å, half at 3.56 Å and half at 3.65 Å", "energy_meV_per_magnetic_atom": -7.0}, {"order": "spins opposed in half of the W–W pairs at 3.09 Å, half at 3.12 Å, 1/4 of the Cr–W pairs at 3.43 Å, 1/4 at 3.52 Å, 3/4 at 3.56 Å and 3/4 at 3.65 Å", "energy_meV_per_magnetic_atom": -7.0}, {"order": "parallel spins", "energy_meV_per_magnetic_atom": 0}, {"order": "Cr opposed to W (spins opposed in none of the W–W pairs at 3.09 Å, none at 3.12 Å, all of the Cr–W pairs at 3.43 Å, all at 3.52 Å, all at 3.56 Å and all at 3.65 Å)", "energy_meV_per_magnetic_atom": 3.5}]}, "structure": {"cell": {"a": 4.989, "b": 5.464, "c": 10.265, "beta": 118.2}, "sites": [["Al", "2e", 0, 0.15, 0.25], ["Cr", "2f", 0.5, 0.8594, 0.25], ["W", "4g", 0.2602, 0.338, 0.0032], ["O", "4g", 0.2025, 0.384, 0.6101], ["O", "4g", 0.2095, 0.1169, 0.138], ["O", "4g", 0.2688, 0.1227, 0.8643], ["O", "4g", 0.2951, 0.3716, 0.3778]], "relaxed_in": "r²SCAN+U (U = 1 eV on Cr and 3 eV on W)", "starting_structure": "a calculated one from the Materials Project"}, "ground_state": {"method": "r²SCAN+U", "program": "dft", "energy_above_hull_meV_per_atom": 48}, "notes_on_the_results": {"notes": ["By their coarse meshes of k-points, the list's energies can be several meV off.", "Spins are opposed in all of the W–W pairs at 3.00 Å and in none at 3.12 Å.", "This is the lowest state found from 23 collinear starts. The list's distances and energies, per Cr or W atom, are from rougher runs with fewer k-points, on the structure relaxed from parallel spins. With the two compared states relaxed and with the full k-points, this state lies 21 meV per Cr or W atom below parallel spins. The list leaves out further states, from −6.8 up.", "The electrons with a U may settle in several states, and this is the lowest that a search found in this cell.", "A U works against bonds between atoms of Mo or W, and favours moments in their place: in our tests with r²SCAN, it removed the pairs of MoO₂'s measured structure, and took the real La₂Mo₂O₇ from 9 to 67 meV per atom above the hull. Here such atoms have moments and lie near enough to bond, so those moments, the structure and any gap may be false, and the crystal may seem more stable than it is."]}}